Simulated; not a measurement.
{"material": "amorphous Al₀.₉Ti₀.₁O₁.₅₅ on monolayer WS₂", "family": "amorphous insulators on monolayer channels", "design": {"channel": "WS2", "host": "Al", "guest": "Ti", "share": 0.1, "nitrogen": 0}, "what": "one cell of amorphous Al₀.₉Ti₀.₁O₁.₅₅", "formula": "Al44Ti5O76", "method": "Quenched from the melt with the learned potential PET-MAD, which also gave the vibrations, and relaxed with its cell in r²SCAN (our DFT code). The gap with vibrations is from one snapshot, so its difference from the gap at rest is noisy. A gap is at Γ. It passes over one filled level for every 20 anions, and up to as many empty ones that are spread over fewer than ten atoms. Our DFT code is version 0.2.0, and VASP is version 6.6.1, in our patched build r10. PET-MAD gives forces in two ways, as the gradient of its energy and by a quicker direct prediction, which needn't agree with it. This cell was quenched with the gradient, and the glasses in the method's own check against measurements with the direct forces. The optical permittivity is from r²SCAN in VASP.", "check_against_measurements": {"summary": "This method failed its check, against 20 barriers for holes by photoemission on MoS₂ and WS₂ of one or more layers. A change of insulator was 1.31 eV off (root mean square), where 0.5 was allowed and predicting no change gives 1.28. The values were 1.0 eV off, and the worst, one each of TiO₂ and ZnO, 2.5 eV. Three changes of channel on silica were 0.95 eV off, against 0.57. Six conduction edges by internal photoemission were from 0.4 eV too low to 1.4 eV too high. These figures are from before hydrogen was tethered to the anions in the melt. The channel's gap, which the barrier for electrons subtracts, is unchecked, as are the density, the permittivity and the bonds.", "properties": {}}, "caveats": ["By our own rule, a cell is partly crystallised if its cations' strongest Bragg peak is over half a perfect crystal's. Glassy ones have 0.15 to 0.4 of it, and some lie between.", "The hybrid's gaps of these glasses can miss those of real films by about 2 eV either way. Silica's is 9.9 eV against a measured 8.9 (Afanas'ev and Stesmans, 2000)."], "quench_ps": 14.1, "partly_crystallised": false, "density_g_cm3": 3.031, "optical_permittivity_zz": 2.851, "gap_ev": {"r2scan": 3.908, "hse06": 5.291, "dielectric_dependent_pbe0": 7.157, "dielectric_dependent_pbe0_with_vibrations": 7.023}, "cations": {"Al": {"anions_around": 4.545, "median_bond_angstrom": 1.812}, "Ti": {"anions_around": 5.2, "median_bond_angstrom": 1.985}}, "largest_force_left_ev_angstrom": 0.043, "structure_from_learned_potential": {"lattice_angstrom": [[11.306, 0.0, 0.0], [0.0, 11.306, 0.0], [0.0, 0.0, 11.306]], "sites_fractional": [["O", 0.0306, 0.9606, 0.3055], ["O", 0.4269, 0.9475, 0.4561], ["O", 0.9374, 0.0613, 0.6841], ["O", 0.4273, 0.5504, 0.6541], ["Al", 0.937, 0.21, 0.6224], ["Ti", 0.2679, 0.2251, 0.8965], ["Al", 0.1515, 0.6178, 0.1114], ["Al", 0.7363, 0.8258, 0.2229], ["O", 0.51, 0.4706, 0.3023], ["O", 0.8808, 0.3203, 0.2907], ["Al", 0.3627, 0.4714, 0.7739], ["Al", 0.6725, 0.1087, 0.6979], ["Ti", 0.7683, 0.4622, 0.0851], ["O", 0.6908, 0.484, 0.6996], ["O", 0.0989, 0.1933, 0.9045], ["O", 0.1942, 0.9711, 0.5801], ["O", 0.6209, 0.8551, 0.4871], ["Al", 0.2828, 0.7117, 0.3301], ["Al", 0.8412, 0.2314, 0.1649], ["Al", 0.3229, 0.3863, 0.1328], ["O", 0.2601, 0.3348, 0.0004], ["Al", 0.9473, 0.0007, 0.1013], ["Al", 0.5246, 0.3363, 0.9603], ["Al", 0.04, 0.4404, 0.6809], ["O", 0.2917, 0.073, 0.9614], ["Al", 0.8874, 0.6481, 0.1698], ["Al", 0.3592, 0.8077, 0.089], ["Al", 0.7216, 0.2818, 0.3485], ["O", 0.616, 0.6684, 0.8207], ["O", 0.142, 0.3243, 0.3428], ["O", 0.5907, 0.6057, 0.4961], ["O", 0.1053, 0.9728, 0.8294], ["O", 0.7434, 0.1479, 0.0629], ["Al", 0.9961, 0.3105, 0.3929], ["O", 0.7486, 0.3979, 0.4543], ["Ti", 0.4475, 0.0746, 0.0577], ["O", 0.6928, 0.1132, 0.8502], ["O", 0.6553, 0.553, 0.0002], ["Al", 0.5317, 0.944, 0.5781], ["Ti", 0.6368, 0.7228, 0.9866], ["O", 0.0918, 0.2582, 0.6381], ["O", 0.6585, 0.7216, 0.3225], ["O", 0.2089, 0.585, 0.3837], ["Al", 0.5209, 0.3243, 0.2392], ["Al", 0.5468, 0.6081, 0.342], ["Al", 0.8589, 0.9372, 0.6182], ["Al", 0.9887, 0.0856, 0.8362], ["O", 0.2853, 0.7057, 0.5465], ["Al", 0.2663, 0.2315, 0.3572], ["O", 0.0421, 0.7335, 0.4749], ["O", 0.0534, 0.4312, 0.833], ["O", 0.769, 0.7527, 0.6354], ["O", 0.705, 0.958, 0.6708], ["O", 0.8838, 0.7769, 0.2674], ["O", 0.537, 0.1018, 0.6098], ["O", 0.8751, 0.9388, 0.4587], ["O", 0.1088, 0.6565, 0.9743], ["O", 0.3115, 0.6091, 0.8222], ["Al", 0.1174, 0.8983, 0.6888], ["O", 0.5257, 0.1545, 0.1738], ["Al", 0.8446, 0.5047, 0.386], ["Al", 0.1901, 0.9575, 0.9595], ["Al", 0.2704, 0.9648, 0.4515], ["O", 0.4507, 0.2029, 0.9381], ["O", 0.1029, 0.9581, 0.0912], ["O", 0.2272, 0.8561, 0.3443], ["O", 0.7006, 0.857, 0.89], ["Al", 0.6624, 0.062, 0.1834], ["O", 0.8336, 0.6341, 0.4724], ["O", 0.0354, 0.6055, 0.2141], ["O", 0.7627, 0.2081, 0.6223], ["O", 0.689, 0.3298, 0.1966], ["O", 0.3055, 0.3226, 0.754], ["O", 0.9538, 0.1775, 0.4604], ["Al", 0.2321, 0.3133, 0.6124], ["O", 0.9553, 0.1272, 0.1918], ["O", 0.68, 0.3546, 0.9275], ["O", 0.997, 0.4693, 0.4087], ["Al", 0.772, 0.2288, 0.9272], ["Al", 0.1457, 0.6118, 0.53], ["O", 0.4736, 0.3893, 0.094], ["O", 0.277, 0.8273, 0.957], ["Al", 0.9258, 0.6993, 0.5917], ["O", 0.7612, 0.128, 0.3021], ["O", 0.7954, 0.5386, 0.2411], ["O", 0.8848, 0.3201, 0.0347], ["O", 0.5676, 0.2463, 0.3808], ["O", 0.6131, 0.9289, 0.2553], ["Al", 0.1173, 0.4903, 0.3015], ["Al", 0.7325, 0.9968, 0.9623], ["O", 0.4378, 0.7256, 0.3347], ["Al", 0.9981, 0.3194, 0.9144], ["Al", 0.6356, 0.5112, 0.8458], ["Al", 0.9129, 0.0674, 0.3511], ["Al", 0.4967, 0.2312, 0.5182], ["O", 0.4916, 0.443, 0.8528], ["O", 0.972, 0.8375, 0.6651], ["O", 0.9006, 0.0169, 0.9494], ["Al", 0.7013, 0.7185, 0.4878], ["Al", 0.5276, 0.8551, 0.3612], ["O", 0.3337, 0.2495, 0.5039], ["O", 0.5784, 0.9944, 0.0284], ["Al", 0.7486, 0.3646, 0.6098], ["O", 0.9068, 0.3719, 0.6245], ["O", 0.212, 0.7824, 0.7397], ["O", 0.8842, 0.551, 0.0411], ["O", 0.5612, 0.346, 0.5959], ["O", 0.4996, 0.7531, 0.0568], ["Al", 0.9756, 0.8345, 0.3797], ["Al", 0.1836, 0.9673, 0.2351], ["O", 0.3559, 0.2905, 0.2498], ["O", 0.795, 0.9514, 0.1343], ["O", 0.7538, 0.7312, 0.0981], ["Al", 0.5619, 0.4994, 0.6014], ["O", 0.8978, 0.2286, 0.8308], ["O", 0.2095, 0.4823, 0.1681], ["Al", 0.6603, 0.8037, 0.7446], ["Al", 0.2079, 0.7088, 0.8769], ["Ti", 0.362, 0.7122, 0.6793], ["O", 0.2369, 0.08, 0.3415], ["O", 0.2666, 0.7098, 0.1696], ["O", 0.4958, 0.828, 0.6852], ["O", 0.0251, 0.5937, 0.6429], ["O", 0.3424, 0.9534, 0.1495], ["O", 0.1877, 0.4634, 0.5994]]}, "structure_after_r2scan": {"lattice_angstrom": [[10.994, -0.076, 0.077], [-0.076, 11.519, 0.227], [0.077, 0.227, 11.437]], "sites_fractional": [["O", 0.0338, 0.9677, 0.3068], ["O", 0.4274, 0.9465, 0.4574], ["O", 0.9292, 0.0595, 0.6861], ["O", 0.4219, 0.5468, 0.6582], ["Al", 0.9379, 0.2058, 0.618], ["Ti", 0.2695, 0.2264, 0.901], ["Al", 0.1533, 0.6218, 0.1138], ["Al", 0.7341, 0.8257, 0.22], ["O", 0.5093, 0.4805, 0.3023], ["O", 0.8851, 0.3148, 0.2782], ["Al", 0.3568, 0.4725, 0.782], ["Al", 0.67, 0.1024, 0.6967], ["Ti", 0.7876, 0.4641, 0.0938], ["O", 0.6911, 0.4797, 0.6955], ["O", 0.0984, 0.1889, 0.9061], ["O", 0.1909, 0.971, 0.5752], ["O", 0.6218, 0.8533, 0.4853], ["Al", 0.2781, 0.7166, 0.3263], ["Al", 0.8477, 0.2297, 0.1564], ["Al", 0.3156, 0.3836, 0.1328], ["O", 0.2513, 0.3304, 0.0059], ["Al", 0.9468, 0.0017, 0.0957], ["Al", 0.5235, 0.3414, 0.966], ["Al", 0.0324, 0.4463, 0.6823], ["O", 0.2925, 0.0728, 0.9589], ["Al", 0.8922, 0.656, 0.1778], ["Al", 0.3659, 0.8112, 0.0871], ["Al", 0.7251, 0.2809, 0.3415], ["O", 0.6221, 0.6616, 0.822], ["O", 0.143, 0.3275, 0.3477], ["O", 0.5866, 0.6039, 0.4975], ["O", 0.1073, 0.9741, 0.8268], ["O", 0.7438, 0.1539, 0.0608], ["Al", 0.9903, 0.3142, 0.3896], ["O", 0.7552, 0.3906, 0.4497], ["Ti", 0.4468, 0.0748, 0.0573], ["O", 0.6875, 0.1022, 0.8476], ["O", 0.6744, 0.5445, 0.9961], ["Al", 0.5361, 0.9419, 0.5772], ["Ti", 0.6441, 0.7121, 0.9852], ["O", 0.0951, 0.2345, 0.6445], ["O", 0.661, 0.7222, 0.3249], ["O", 0.2118, 0.5872, 0.3866], ["Al", 0.52, 0.3411, 0.2437], ["Al", 0.5438, 0.6131, 0.3455], ["Al", 0.8593, 0.9366, 0.6172], ["Al", 0.9892, 0.0865, 0.8322], ["O", 0.28, 0.7027, 0.5524], ["Al", 0.2655, 0.231, 0.3621], ["O", 0.0413, 0.7368, 0.4746], ["O", 0.0513, 0.4276, 0.8301], ["O", 0.7669, 0.7529, 0.6346], ["O", 0.6993, 0.9547, 0.6676], ["O", 0.8867, 0.7847, 0.2672], ["O", 0.5344, 0.0987, 0.6066], ["O", 0.8762, 0.9411, 0.4598], ["O", 0.1097, 0.6647, 0.9789], ["O", 0.3053, 0.6089, 0.8234], ["Al", 0.1197, 0.9, 0.6911], ["O", 0.5217, 0.1462, 0.1722], ["Al", 0.8407, 0.5131, 0.3926], ["Al", 0.1911, 0.9566, 0.957], ["Al", 0.2685, 0.9652, 0.4477], ["O", 0.4498, 0.2103, 0.9433], ["O", 0.1033, 0.9551, 0.0903], ["O", 0.2266, 0.8587, 0.3431], ["O", 0.6993, 0.8498, 0.8882], ["Al", 0.6623, 0.0607, 0.1798], ["O", 0.8321, 0.6343, 0.4783], ["O", 0.0421, 0.6169, 0.2244], ["O", 0.7605, 0.2066, 0.6233], ["O", 0.685, 0.3357, 0.195], ["O", 0.3025, 0.3263, 0.7575], ["O", 0.9493, 0.1791, 0.4568], ["Al", 0.228, 0.31, 0.6168], ["O", 0.9595, 0.1244, 0.1815], ["O", 0.6767, 0.3487, 0.9128], ["O", 0.9928, 0.4683, 0.4052], ["Al", 0.7587, 0.2207, 0.9182], ["Al", 0.1437, 0.6102, 0.5293], ["O", 0.4711, 0.3945, 0.0955], ["O", 0.2844, 0.8319, 0.9554], ["Al", 0.9251, 0.7042, 0.5933], ["O", 0.7607, 0.1272, 0.2964], ["O", 0.7989, 0.5419, 0.2468], ["O", 0.893, 0.3308, 0.0364], ["O", 0.5664, 0.2506, 0.3795], ["O", 0.611, 0.9269, 0.2535], ["Al", 0.1211, 0.4932, 0.3055], ["Al", 0.7309, 0.9853, 0.9584], ["O", 0.4355, 0.7296, 0.3394], ["Al", 0.9985, 0.3138, 0.9136], ["Al", 0.6427, 0.5055, 0.844], ["Al", 0.9146, 0.0697, 0.3488], ["Al", 0.4967, 0.231, 0.5183], ["O", 0.4879, 0.4499, 0.861], ["O", 0.9728, 0.8378, 0.6664], ["O", 0.8996, 0.0124, 0.9456], ["Al", 0.6987, 0.7185, 0.4892], ["Al", 0.5243, 0.8576, 0.3642], ["O", 0.3314, 0.2491, 0.5071], ["O", 0.5775, 0.9924, 0.0269], ["Al", 0.745, 0.3599, 0.6068], ["O", 0.9096, 0.3664, 0.6226], ["O", 0.2177, 0.788, 0.7432], ["O", 0.9025, 0.5603, 0.0547], ["O", 0.561, 0.3452, 0.5928], ["O", 0.5048, 0.7469, 0.0548], ["Al", 0.9771, 0.8404, 0.3799], ["Al", 0.187, 0.9706, 0.2317], ["O", 0.3563, 0.295, 0.2536], ["O", 0.791, 0.9517, 0.1278], ["O", 0.7574, 0.7307, 0.1003], ["Al", 0.5573, 0.4959, 0.6034], ["O", 0.895, 0.2247, 0.8358], ["O", 0.2081, 0.4852, 0.1687], ["Al", 0.658, 0.7986, 0.7451], ["Al", 0.2131, 0.7153, 0.8805], ["Ti", 0.3603, 0.7082, 0.6804], ["O", 0.242, 0.0817, 0.3373], ["O", 0.2698, 0.7134, 0.1695], ["O", 0.4966, 0.8228, 0.6851], ["O", 0.0219, 0.596, 0.644], ["O", 0.3427, 0.9511, 0.1478], ["O", 0.1761, 0.4555, 0.5952]]}, "run_times": ["r²SCAN and HSE06 on the channel in our DFT code, 2 runs (3 to 12 atoms): 22 to 28 s each on 16 vCPUs (AMD EPYC, Intel Xeon).", "melt and quench of the film with PET-MAD, 16 runs (142 atoms): 2,288 to 2,883 s each on 4 vCPUs (AMD EPYC).", "relaxation of the sheet on the film with PET-MAD and D3, 16 runs (178 atoms): 428 to 734 s each on 4 vCPUs (AMD EPYC).", "r²SCAN+rVV10 relaxation of the stack in our DFT code, 16 runs (178 atoms): 55 to 167 s each on 16 vCPUs (AMD EPYC, Intel Xeon).", "melt, quench and vibrations of the glass with PET-MAD, on its energy's gradient, 6 runs (125 atoms): 5,654 to 5,824 s each on 4 vCPUs (AMD EPYC).", "r²SCAN relaxation of the glass in our DFT code, 6 runs (125 atoms): 121 to 263 s each on 16 vCPUs (AMD EPYC, Intel Xeon).", "levels of the glass in our DFT code, once with HSE06 and twice with dielectric-dependent PBE0, 6 runs (125 atoms): 168 to 220 s each on 16 vCPUs (AMD EPYC)."]}